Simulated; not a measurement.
{"formula": "V2TeSe3", "space_group": "P-6m2", "property": "magnetic ground state among collinear orders", "method": {"name": "r²SCAN+rVV10", "program": "dft", "known_error": "On metals of V to Ni other than oxides and halides in our tests, it told rightly whether a magnet has a net moment or is an antiferromagnet in 82 of 96, made strong magnets' net moments 14% too large on average, and gave moments to 13 of 22 that have no magnetic order. Its competing phases and elements may have used any of our builds. Put on one zero, their energies agreed within 0.13 meV per atom in nine of ten, but about one magnetic run in fifty ended in another state."}, "notes": ["The moments are spins alone, and a site's is that within a sphere whose radius is about 0.4 of its atom's shortest bond.", "A label such as V1 counts that element's sites, in the structure's order.", "The values with spin–orbit coupling rest on a further run, with no atom moved and the spins started along c. All the others leave it out.", "The polarisation is averaged over about 0.1 eV, and is negative since it favours the spin of the negative moments.", "Moments that are too large can reverse the polarisation's sign, as they do in iron.", "In our tests, without rVV10, r²SCAN made most magnetic metals' net moments too large, a few by over half. A weak moment can be several times too large, and even a large one may not be real.", "Without a U, r²SCAN+rVV10 can turn an insulating sulfide or selenide with moments into a metal, as r²SCAN did GaV₄S₈ in our tests, though most such metals had no gap in HSE06 either."], "caution": "Some of these results are doubtful; see the notes after them.", "values": {"magnetic_order": "ferrimagnetic", "kind_of_order_is_decided_in_this_method": false, "net_moment_μB_per_formula_unit": 0.01, "magnetisation_T": 0.001, "site_moments_μB": {"V1": 1.1, "V2": 1.14, "V3": -1.12, "Te": -0.08, "Se1": 0.11, "Se2": 0.11, "Se3": -0.1}, "spin_polarisation_at_fermi_level_percent": -73, "with_spin_orbit": {"sizes_of_spin_moments_μB": {"V": 1.12}}, "without_it_on_the_same_k_points": {"sizes_of_spin_moments_μB": {"V": 1.11}}, "list_of_orders": [{"order": "the ground state's order (spins opposed in none of the V1–V1 pairs at 3.40 Å, all of the V1–V3 pairs at 6.66 Å and all of the V2–V3 pairs at 7.04 Å)", "energy_meV_per_magnetic_atom": -2.2}, {"order": "spins opposed in none of the V1–V1 pairs at 3.40 Å, none of the V1–V3 pairs at 6.66 Å and all of the V2–V3 pairs at 7.04 Å", "energy_meV_per_magnetic_atom": -1.2}, {"order": "spins opposed in none of the V1–V1 pairs at 3.40 Å, half of the V1–V3 pairs at 6.66 Å and half of the V2–V3 pairs at 7.04 Å", "energy_meV_per_magnetic_atom": -1.1}, {"order": "parallel spins", "energy_meV_per_magnetic_atom": 0}]}, "structure": {"cell": {"a": 3.4, "c": 26.221}, "sites": [["V", "1a", 0, 0, 0], ["V", "1b", 0, 0, 0.5], ["V", "2h", "1/3", "2/3", 0.2424], ["Te", "2h", "1/3", "2/3", 0.4312], ["Se", "2g", 0, 0, 0.1827], ["Se", "2g", 0, 0, 0.3021], ["Se", "2h", "1/3", "2/3", 0.0597]], "relaxed_in": "r²SCAN+rVV10", "starting_structure": "a calculated one from the Alexandria database"}, "ground_state": {"method": "r²SCAN+rVV10", "program": "dft", "energy_above_hull_meV_per_atom": 126}, "notes_on_the_results": {"notes": ["By their coarse meshes of k-points, the list's energies can be several meV off.", "Another structure of this formula, one from OQMD in space group Pm, lies 51 meV per atom below the crystal.", "The magnetic order is undecided, since the lowest states are too close to rank with confidence. One of them has a net moment of 1.0 μB per formula unit, and the values are for another. Its opposed V moments are equal, as in an antiferromagnet, and it counts as ferrimagnetic only because no symmetry relates their sites. Spins are parallel out to 5.89 Å, and opposed in all of the V1–V3 pairs at 6.65 Å and in none of the V1–V1 pairs at 6.80 Å.", "This is the lowest state found from 16 collinear starts. The list's distances and energies, per V, are from rougher runs with fewer k-points, on the structure relaxed from parallel spins. With the two compared states relaxed and with the full k-points, this state lies 2.2 meV per V below parallel spins. The list leaves out further states, from −1.1 up.", "The spin of the positive moments has a gap of 0.17 eV, with the Fermi level within 0.05 eV of its upper edge."]}}